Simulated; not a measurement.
{"formula": "C10H10Ag3N3O12S2", "space_group": "Pc", "property": "band gap", "method": {"name": "HSE06, without phonons or spin–orbit coupling, but for the values that name the coupling", "program": "dft", "known_error": "In our tests on 80 compounds of Cu or Ag, HSE06 missed the measured gap by 0.35 eV on average, and was usually too narrow."}, "notes": ["Coordinates of k are in the reciprocal axes of the conventional cell."], "caution": "The crystal's structure or ground state is in some doubt; see the notes after the results.", "values": {"band_gap_eV": 3.94, "gap_type": "indirect", "valence_top_at": "zone-boundary point k = (0.5, 0.5, 0)", "conduction_bottom_at": "zone-boundary point k = (0.5, 0, 0)", "least_direct_gap_eV": 4.04, "least_direct_gap_at": "zone-boundary point k = (0.5, 0, 0)", "band_gap_with_spin_orbit_eV": 3.91}, "structure": {"cell": {"a": 11.554, "b": 5.245, "c": 16.638, "beta": 123.29}, "sites": [["Ag", "2a", 0, 0.0851, 0], ["Ag", "2a", 0.1508, 0.2443, 0.4206], ["Ag", "2a", 0.2688, 0.2246, 0.8468], ["C", "2a", 0.4507, -0.0096, 0.724], ["C", "2a", 0.4727, 0.2168, 0.1843], ["C", "2a", 0.5771, 0.216, 0.5231], ["C", "2a", 0.5917, 0.4296, 0.4766], ["C", "2a", 0.6006, 0.3474, 0.2376], ["C", "2a", 0.6781, 0.0508, 0.369], ["C", "2a", 0.6819, 0.1482, 0.6137], ["C", "2a", 0.7014, 0.2662, 0.3275], ["C", "2a", 0.8051, 0.2924, 0.663], ["C", "2a", 0.8176, 0.4999, 0.1186], ["O", "2a", 0.0179, 0.3709, 0.526], ["O", "2a", 0.0513, 0.3917, 0.8079], ["O", "2a", 0.1081, 0.3543, 0.1416], ["O", "2a", 0.1625, 0.2426, 0.6726], ["O", "2a", 0.2319, 0.1281, 0.0306], ["O", "2a", 0.2738, 0.2222, 0.328], ["O", "2a", 0.3107, 0.429, 0.5697], ["O", "2a", 0.4166, 0.2807, 0.0137], ["O", "2a", 0.5018, 0.4987, 0.8917], ["O", "2a", 0.7636, 0.0347, 0.9519], ["O", "2a", 0.8769, 0.2506, 0.8385], ["O", "2a", 0.9735, 0.0516, 0.2786], ["N", "2a", 0.0969, 0.4176, 0.6139], ["N", "2a", 0.5511, 0.0669, 0.8133], ["N", "2a", 0.7138, 0.4386, 0.0286], ["H", "2a", 0.2088, 0.2697, 0.2603], ["H", "2a", 0.3609, 0.3133, 0.3483], ["H", "2a", 0.3561, 0.101, 0.687], ["H", "2a", 0.4819, 0.1079, 0.4855], ["H", "2a", 0.5338, 0.2264, 0.842], ["H", "2a", 0.6188, 0.5121, 0.2065], ["H", "2a", 0.6703, -0.0161, 0.6483], ["H", "2a", 0.7272, 0.2812, -0.0041], ["H", "2a", 0.7999, 0.3636, 0.3693], ["H", "2a", 0.9075, 0.3765, 0.1527], ["S", "2a", 0.3475, 0.306, 0.0656], ["S", "2a", 0.937, 0.2147, 0.7816]], "relaxed_in": "r²SCAN+rVV10", "starting_structure": "a measured one from the Crystallography Open Database"}, "ground_state": {"method": "r²SCAN+rVV10", "program": "dft", "energy_above_hull_meV_per_atom": 316, "band_gap_eV": 2.73, "magnetic_order": "none"}, "notes_on_the_results": {"notes": ["The gap with spin–orbit coupling is HSE06's, less the 0.03 eV that the coupling takes from the gap in r²SCAN on this structure.", "The remaining notes are on the crystal's structure and ground state.", "Its volume ends 5% smaller than in the measured structure from which it began."]}, "run_times": {"this_property": ["HSE06 single point with band energies (80 atoms, 12 k-points, bands at 6 k-points): 67 s on 32 vCPUs (AMD EPYC).", "r²SCAN single point, 2 runs (80 atoms): 19 s (12 k-points) and 43 s (60 k-points) on 16 vCPUs (AMD EPYC).", "r²SCAN single point with band energies, 2 runs (80 atoms, 12 k-points): 69 s (bands at 33 k-points) and 86 s (bands at 63 k-points) on 16 vCPUs (AMD EPYC).", "r²SCAN+SOC single point with band energies (80 atoms, 12 k-points, with a search for the band edges over many further k-points): 8.6 min on 16 vCPUs (AMD EPYC).", "Together these used 3.8 vCPU-hours.", "Of these, the runs added for a study of the band edges with spin–orbit coupling (methods run: r²SCAN, r²SCAN+SOC) used 3.3 vCPU-hours.", "A calculation may also rest on runs that weren't added for it."]}}